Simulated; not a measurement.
{"formula": "RbIrCl6", "space_group": "R-3m", "property": "altermagnetism and spin splitting", "method": {"name": "r²SCAN+rVV10", "program": "dft", "known_error": "Its classing of a given order agreed with a second analysis for all 137 antiferromagnets in our tests, so it is as sure as the calculated order and structure."}, "notes": ["In the calculated order, spins are opposed in all of the Ir–Ir pairs at 6.04 Å and in none at 7.74 Å. The real crystal's pattern can be another.", "The values leave out spin–orbit coupling.", "The remaining notes are on the crystal's structure and ground state.", "Without a U, the gap in r²SCAN+rVV10 of a compound with moments on an open d shell can be several times too narrow.", "r²SCAN+rVV10 can choose the wrong magnetic order, or give one to a crystal that really has none."], "caution": "The crystal's structure or ground state is in some doubt; see the notes after the results.", "values": {"is_altermagnet": false, "largest_spin_moment_within_a_sphere_μB": 0.83}, "structure": {"cell": {"a": 9.279, "c": 8.381}, "sites": [["Rb", "3a", 0, 0, 0], ["Ir", "3b", 0, 0, 0.5], ["Cl", "18h", 0.1164, 0.8836, 0.6598]], "relaxed_in": "r²SCAN+rVV10", "starting_structure": "a calculated one, made by putting other elements into a structure from the Materials Project or the Crystallography Open Database and relaxing it with the learned potential PET-OMat"}, "ground_state": {"method": "r²SCAN+rVV10", "program": "dft", "energy_above_hull_meV_per_atom": 35, "magnetic_order": "antiferromagnetic"}, "notes_on_the_results": {"notes": ["It isn't an altermagnet, since a translation takes one spin's atoms to the other's, which makes the two spins' bands the same at every k-point. None of the orders that were searched is one.", "The remaining notes are on the crystal's structure and ground state.", "The ground state leaves out spin–orbit coupling, which is strong on Ir, and can change or remove the moments, and with them the order and any gap.", "By the formula's charges, its Ir has four 5d electrons, and in an octahedron spin–orbit coupling usually leaves such an ion with no moment (J = 0). So the real crystal may well have no moments on Ir, and no order of them. In our tests K₂OsBr₆ and Ba₂YIrO₆ kept their moments even with the coupling, though both are really non-magnetic (Warzanowski et al., doi:10.1103/PhysRevB.108.125120, 2023; and Hammerath et al., arXiv:1707.06027, 2017).", "A further run with spin–orbit coupling ended with markedly other moments than the ground state's, which may or may not be the coupling's doing."]}}